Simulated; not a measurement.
{"formula": "RbBiGeS4", "space_group": "P2_1/c", "property": "relaxed structure and ground state", "method": {"name": "LAK", "program": "VASP 6.6.1", "in_general": "The crystal is relaxed with density functional theory in VASP, a plane-wave PAW code, using LAK, a meta-GGA functional, with spin. DFT starts from a learned potential's guess (PET-MAD or PET-OMat) where that lies near the starting structure, and from the starting structure too where the guess goes far. A few collinear magnetic orders are tried wherever a moment survives, and the relaxation keeps the starting symmetry unless such an order lowers it. All this is at 0 K, for perfectly ordered crystals, without zero-point energy, spin–orbit coupling, a Hubbard U or long-range dispersion forces. VASP gives the energies, forces and stresses, and our own optimiser moves the atoms and the cell, with the stress corrected for the finite cutoff.", "caveats": ["Spin–orbit coupling, which is left out, may narrow this gap. In our tests on 266 insulators with bismuth, pooled over methods from PBE and r²SCAN to hybrids and G₀W₀, it took 0.45 eV off the gap in the median, and up to 1.7."]}, "structure": {"cell": {"a": 6.811, "b": 7.057, "c": 17.939, "beta": 108.13}, "sites": [["Rb", "4e", 0.2091, 0.2425, 0.4656], ["Bi", "4e", 0.2644, 0.1646, 0.2195], ["Ge", "4e", 0.2934, 0.7325, 0.8454], ["S", "4e", 0.0805, 0.7275, 0.4155], ["S", "4e", 0.1028, 0.6804, 0.7191], ["S", "4e", 0.4997, 0.5143, 0.128], ["S", "4e", 0.5036, 0.0122, 0.1416]], "relaxed_in": "LAK", "starting_structure": "a measured one from the Crystallography Open Database", "before_relaxation": {"space_group": "P2_1/c", "cell": {"a": 6.586, "b": 6.856, "c": 17.981, "beta": 109.07}, "sites": [["Rb", "4e", 0.2097, 0.2431, 0.4646], ["Bi", "4e", 0.2653, 0.1829, 0.2193], ["Ge", "4e", 0.2988, 0.7263, 0.8437], ["S", "4e", 0.087, 0.7398, 0.4152], ["S", "4e", 0.0954, 0.6712, 0.719], ["S", "4e", 0.4796, 0.521, 0.1309], ["S", "4e", 0.4964, 0.0103, 0.1426]]}}, "values": {"volume_Å3_per_atom": 29.27, "density_g_per_cm3": 4.01, "formation_energy_eV_per_atom": -0.76, "band_gap_eV": 2.66, "least_direct_gap_eV": 2.7, "magnetic_order": "none"}, "measured": ["Measured at 153 K: a = 6.586 Å, b = 6.856 Å, c = 17.981 Å and β = 109.07° (Yao et al., Inorganic Chemistry, 2002; COD 4319064). The relaxed volume is 6.8% larger. In the measured cell, the relaxed fractional coordinates put every atom within 0.17 Å of its measured place."], "notes_on_the_results": {"notes": ["Relaxed RbBiGeS₄: space group P2_1/c, 28 atoms in the primitive cell, 29.27 Å³ per atom, 4.01 g/cm³", "Neighbours: Rb has 8 S at 3.33 to 3.78 Å. Bi has 5 S at 2.67 to 3.22 Å [2 more S at 3.50 to 3.60 Å]. Ge has 4 S at 2.20 to 2.26 Å [GeS₄ tetrahedron, angles 103 to 118°]. S1 has 1 Ge at 2.21 Å, 1 Bi at 2.84 Å (Ge–S–Bi 93°) and 3 Rb (1 at 3.33, 1 at 3.58 and 1 at 3.78 Å). S2 has 1 Ge at 2.26 Å, 2 Bi at 2.67 and 3.22 Å and 1 Rb at 3.38 Å. S3 and S4 have 1 Ge at 2.20 to 2.24 Å, 1 Bi at 2.68 to 2.91 Å (Ge–S–Bi 87 to 95°) and 2 Rb at 3.38 to 3.67 Å. The shortest Bi–Ge distance is 3.57 Å and Rb–Ge 3.98 Å.", "Formation energy: −0.760 eV per atom, from bcc Rb (space group Im-3m), rhombohedral Bi (space group R-3m), Ge (space group Fd-3m) and orthorhombic S₈ (space group Fddd).", "Magnetism: no moments survive from a start with parallel spins.", "Band gap (LAK): 2.66 eV, indirect, from a point near k = (0.3, 0.17, −0.55) to the zone-boundary point k = (0.5, 0, 0). At their nearest, the two edges' k-points lie 0.26 Å⁻¹ apart. The least direct gap is 2.70 eV, at the zone-boundary point k = (0.5, 0, 0). Spin–orbit coupling, which is left out, may narrow this gap. In our tests on 266 insulators with bismuth, pooled over methods from PBE and r²SCAN to hybrids and G₀W₀, it took 0.45 eV off the gap in the median, and up to 1.7. Here k is in the reciprocal axes of the conventional cell."]}, "run_times": {"this_calculation": ["VASP, LAK single point, 2 runs (28 atoms): 4.6 min (9 k-points, spin-polarised, light settings) and 22 min (32 k-points) on 16 vCPUs.", "The learned potential PET-OMat, finite-difference Hessian to precondition DFT's relaxation (28 atoms): 13 s on 4 vCPUs (AMD EPYC).", "VASP, LAK relaxation (28 atoms, 9 k-points, 7 steps): 17 min on 16 vCPUs (Intel Xeon).", "VASP, LAK single point with band energies (28 atoms, 12 k-points, bands at 94 k-points): 38 min on 16 vCPUs (Intel Xeon).", "Together these used 22 vCPU-hours."]}}